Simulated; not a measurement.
{"formula": "CsInThBr6", "space_group": "P-31c", "property": "electric field gradients and quadrupole couplings", "method": {"name": "r²SCAN+rVV10", "program": "dft", "known_error": "In our tests on 74 crystals, 83 quadrupole couplings of various elements lay typically 10% from the measured ones, and within 25% four times in five, though small ones can be far off."}, "notes": ["The gradients are for atoms at rest. Vzz is the tensor's principal value of largest size. A coupling is the size of eQVzz/h, for the isotope's tabulated quadrupole moment Q (Stone, IAEA, INDC(NDS)-0833, 2021).", "Spin–orbit coupling is left out, which can move the gradients at and beside In and Th. In our tests it moved some heavy elements' by next to nothing, and Bi's in Bi₂Se₃ by over half.", "We haven't compared a gradient at Th with measurement, so the known error doesn't cover it.", "The remaining notes are on the crystal's structure and ground state.", "The gap of a halide in r²SCAN+rVV10 is typically 25 to 35% too narrow, by our tests."], "values": {"sites": {"Cs": {"Vzz_1e21_V_per_m2": 3.48, "asymmetry": 0.0, "isotope": "133Cs", "quadrupole_coupling_size_MHz": 0.289, "highest_NQR_line_MHz": 0.062}, "In": {"Vzz_1e21_V_per_m2": 3.48, "asymmetry": 0.0, "isotope": "115In", "quadrupole_coupling_size_MHz": 64.9, "highest_NQR_line_MHz": 10.8}, "Th": {"Vzz_1e21_V_per_m2": 3.96, "asymmetry": 0.0, "isotope": "229Th", "quadrupole_coupling_size_MHz": 298, "highest_NQR_line_MHz": 89.4}, "Br": {"Vzz_1e21_V_per_m2": 8.91, "asymmetry": 0.54, "Vzz_axis": "at 19° to its shortest bond (to Th)", "isotope": "79Br", "quadrupole_coupling_size_MHz": 66.5, "highest_NQR_line_MHz": 34.8}}}, "structure": {"cell": {"a": 8.562, "c": 11.566}, "sites": [["Cs", "2c", "1/3", "2/3", 0.25], ["In", "2b", 0, 0, 0], ["Th", "2d", "2/3", "1/3", 0.25], ["Br", "12i", 0.0696, 0.3843, 0.6108]], "relaxed_in": "r²SCAN+rVV10", "starting_structure": "a calculated one from the Alexandria database"}, "ground_state": {"method": "r²SCAN+rVV10", "program": "dft", "energy_above_hull_meV_per_atom": 73, "magnetic_order": "none"}, "notes_on_the_results": {"notes": ["By Löwdin's projections, Br's p orbital along the axis of Vzz holds 1.70 electrons, and the two across it 1.82 each on average. These counts move charge from anions to cations, so they compare only between sites with like neighbours, and to about 0.03 electron. In our tests an imbalance of under 0.2 electron followed the gradient poorly."]}, "run_times": {"this_property": ["r²SCAN+rVV10 single point with electric field gradients (18 atoms, 81 k-points): 18 s on 16 vCPUs (Intel Xeon).", "r²SCAN+rVV10 single point (18 atoms, 81 k-points): 21 s on 16 vCPUs (Intel Xeon).", "Together these used 10 vCPU-minutes."]}}